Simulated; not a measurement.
{"material": "amorphous Si₃₃Se₅₇Te₁₀", "family": "infrared chalcogenide glasses", "design": {"base": "Se", "second": "Si", "second_percent": 33, "third": "Te", "third_percent": 10, "fourth": null, "fourth_percent": 0}, "nominal_atomic_percent": {"Se": 57.0, "Si": 33.0, "Te": 10.0}, "method": "One cell of this glass, which learned potentials quenched from the melt and DFT then relaxed. One cell's values scatter about the glass's. The melts were cooled under a load, which was chosen to bring six trial glasses near their measured densities. So fast a quench leaves more disorder than a real glass has, and the composition may really crystallise or unmix. VASP then calculated the cells in r²SCAN+rVV10 at one k-point, without spin. A cell counts as relaxed if no force is over 0.15 eV/Å. A learned potential proposes how the ions follow a strain or a field, and directions in which it slides are pinned. That can leave one cell's modulus a fifth too high. The moduli are Voigt's averages, an upper bound. Neighbours are counted within 0.4 Å of the sum of their covalent radii but not across four-membered rings, and their means are over the atoms. The mean bond length averages each kind of bond's median. The formation energy is from the elements' crystals and molecules, whose runs had their own cutoff and k-meshes, with no correction. The electrons' responses are plain r²SCAN's. The spectrum is of independent electrons on a finer mesh, with the empty bands raised by HSE06's shift. Tauc's line is fitted where α is 100,000 to 400,000 per cm. The index is at 1550 nm, from that spectrum alone. The index leaves out the defects' absorption, below the Tauc gap or under 0.25 eV in r²SCAN. A nearly gapless cell's index can be a fifth from the others'.", "check_against_measurements": {"summary": "Against measurements on chalcogenide films and glasses, this method's mean error, and its root-mean-square error in a change, were: density 3% low and 4% (32 cases, and 1 with no value); Young's modulus 14% low and 20% (32 cases); index 7% high and 11% (18 cases); dielectric constant κ 4% high and 24% (8 cases, and 2 with no value); Tauc gap 22% low and 29% (27 cases). Over amorphous materials of all sorts, they were 1% high and 2% for 50 bond lengths, and 1% high and 13% for 53 coordination numbers. Between like materials the Tauc gap did no better than predicting no change. There were too few cases to judge dielectric constant κ. No formation energy or thermal conductivity was compared.", "properties": {"density": {"bar": "met", "least_change_taken_as_resolved": "10%"}, "Young's modulus": {"bar": "missed, with an error in a change of 20%, against a bar of 13% and 44% for predicting no change", "least_change_taken_as_resolved": "22%"}, "refractive index": {"bar": "missed, with an error in a change of 11%, against a bar of 3.5% and 22% for predicting no change", "least_change_taken_as_resolved": "13%"}, "mean bond length": {"bar": "missed, with an error in a change of 2.7% among films, against a bar of 2% and 22% for predicting no change", "least_change_taken_as_resolved": "4%"}, "mean coordination number": {"bar": "missed, with an error in a change of 13% (15% among films), against a bar of 10% and 69% for predicting no change", "least_change_taken_as_resolved": "17%"}}, "failed": {"Tauc gap, between like materials": "an error in a change of 29%, against a bar of 9% and 24% for predicting no change"}}, "atoms_in_the_cell": {"Se": 57, "Si": 33, "Te": 10}, "density_g_per_cm3": 3.339, "youngs_modulus_gpa": 9.527, "mean_coordination": 2.66, "mean_bond_length_angstrom": 2.324, "formation_energy_ev_per_atom": -0.342, "static_dielectric_constant": 5.897, "refractive_index": 2.121, "tauc_gap_ev": 2.293, "bulk_modulus_gpa": 8.301, "shear_modulus_gpa": 3.64, "electronic_dielectric_constant": 4.533, "hse06_gap_between_levels_at_gamma_ev": 1.689, "failures": [], "structure_from_the_learned_potential": {"cubic_cell_side_angstrom": 15.046, "positions_angstrom": {"Se": [[7.581, 2.468, 3.044], [0.641, 13.172, 10.118], [6.702, 11.082, 9.642], [12.493, 7.344, 1.068], [5.653, 12.824, 12.981], [4.972, 3.978, 5.367], [4.619, 3.634, 1.289], [4.506, 8.259, 10.951], [9.397, 5.938, 1.942], [12.207, 11.551, 9.718], [13.837, 2.811, 6.469], [7.953, 9.665, 3.866], [12.471, 9.802, 13.233], [2.765, 12.012, 0.06], [10.204, 5.416, 8.346], [2.146, 1.602, 6.342], [1.102, 1.91, 10.728], [8.174, 13.816, 3.961], [6.384, 5.88, 8.401], [11.166, 1.347, 3.906], [6.0, 0.09, 0.998], [10.776, 2.88, 12.747], [5.608, 11.819, 6.192], [4.285, 7.376, 4.803], [7.428, 14.408, 7.668], [9.212, 7.98, 14.225], [13.528, 6.098, 12.475], [8.747, 10.832, 12.301], [4.265, 13.601, 9.485], [12.996, 14.873, 11.546], [9.82, 0.342, 0.615], [8.598, 0.188, 12.254], [1.262, 14.873, 13.516], [11.278, 8.346, 4.985], [5.049, 0.157, 4.696], [7.787, 3.421, 10.508], [12.939, 14.337, 7.739], [13.538, 11.072, 6.08], [10.614, 1.766, 9.171], [2.423, 8.326, 1.69], [4.903, 5.632, 13.348], [8.358, 6.092, 5.163], [14.798, 1.78, 3.262], [8.57, 8.698, 7.515], [10.146, 11.814, 6.542], [3.274, 11.064, 3.691], [1.982, 5.42, 10.871], [11.345, 11.407, 3.016], [7.645, 3.241, 14.385], [1.689, 7.776, 13.435], [2.173, 5.304, 7.447], [8.039, 2.841, 6.76], [1.603, 3.586, 14.211], [8.899, 11.455, 0.793], [4.628, 2.744, 8.669], [4.368, 1.94, 12.815], [10.716, 7.952, 10.792]], "Si": [[0.66, 2.799, 5.117], [10.379, 9.273, 12.578], [13.434, 13.476, 9.805], [12.967, 2.68, 4.352], [11.525, 10.622, 5.15], [6.105, 3.865, 7.335], [8.359, 6.426, 7.419], [9.243, 1.661, 13.905], [6.003, 12.736, 8.225], [12.843, 8.124, 11.645], [2.118, 10.585, 1.769], [8.029, 10.033, 14.325], [0.463, 6.912, 11.673], [2.299, 6.334, 5.411], [3.377, 3.425, 6.891], [11.652, 5.384, 2.021], [11.664, 1.271, 1.667], [2.08, 1.837, 12.798], [9.672, 9.986, 2.388], [9.137, 3.432, 8.674], [9.447, 1.982, 11.111], [2.763, 8.844, 3.944], [10.321, 7.919, 1.324], [0.246, 14.968, 11.485], [5.075, 12.035, 10.895], [6.721, 0.352, 3.161], [9.021, 8.25, 5.325], [12.172, 12.21, 7.519], [6.474, 2.329, 1.06], [6.589, 13.808, 5.609], [4.422, 11.097, 13.869], [3.289, 6.709, 12.208], [3.879, 3.709, 14.17]], "Te": [[1.587, 4.647, 3.692], [14.815, 13.532, 2.828], [12.498, 3.448, 0.631], [14.698, 8.665, 10.062], [5.702, 9.214, 14.886], [12.474, 5.126, 4.34], [13.101, 14.408, 0.823], [0.771, 8.328, 5.374], [14.693, 10.871, 2.022], [3.209, 10.34, 11.638]]}}, "structure_relaxed_by_dft": {"cubic_cell_side_angstrom": 14.94, "positions_angstrom": {"Se": [[7.816, 2.549, 3.023], [1.098, 13.042, 9.397], [5.838, 10.764, 9.625], [12.017, 7.354, 1.099], [5.694, 12.515, 13.1], [4.889, 4.45, 5.649], [4.983, 3.823, 1.105], [3.981, 7.687, 10.184], [8.902, 5.958, 1.951], [12.663, 11.153, 8.993], [13.69, 2.855, 6.349], [7.746, 9.728, 4.022], [12.19, 9.895, 13.169], [3.639, 11.981, 0.983], [10.418, 5.226, 8.227], [2.191, 1.826, 6.443], [1.403, 1.64, 10.691], [8.055, 13.717, 4.129], [6.685, 5.971, 8.688], [11.415, 1.047, 3.653], [5.979, 0.158, 1.23], [11.04, 2.241, 12.548], [5.117, 12.127, 6.328], [3.816, 7.941, 5.422], [7.5, 14.09, 7.897], [8.926, 7.912, 13.983], [13.366, 6.211, 12.87], [8.504, 10.7, 12.034], [4.423, 13.938, 9.873], [13.32, 14.222, 11.236], [9.86, 0.027, 0.643], [8.571, 14.807, 12.024], [1.678, 14.194, 13.19], [11.181, 8.402, 4.629], [5.263, 0.651, 5.018], [8.035, 3.295, 10.536], [13.092, 14.209, 7.359], [13.509, 11.298, 5.14], [10.629, 1.528, 8.914], [2.18, 8.488, 2.138], [4.999, 5.144, 12.625], [8.319, 6.133, 5.239], [0.014, 1.999, 3.184], [8.907, 8.678, 7.575], [10.207, 11.778, 6.214], [2.233, 11.363, 4.172], [1.526, 4.956, 11.075], [10.918, 11.409, 2.49], [7.909, 2.958, 14.183], [2.059, 7.323, 13.529], [1.904, 5.397, 7.764], [7.899, 2.858, 6.797], [1.892, 3.071, 14.233], [8.052, 11.315, 0.702], [4.606, 2.994, 8.867], [4.674, 1.501, 12.846], [10.715, 7.84, 10.739]], "Si": [[0.721, 2.971, 5.149], [10.18, 9.229, 12.421], [13.763, 13.14, 9.286], [12.976, 2.641, 4.175], [11.399, 10.687, 4.59], [6.118, 4.078, 7.533], [8.57, 6.405, 7.497], [9.353, 1.228, 13.724], [5.75, 12.707, 8.445], [12.775, 8.112, 11.757], [1.979, 10.75, 1.971], [7.551, 9.853, 13.959], [0.488, 6.705, 12.016], [2.009, 6.55, 5.819], [3.311, 3.696, 7.125], [11.156, 5.397, 2.014], [11.678, 1.261, 1.379], [2.39, 1.397, 12.762], [9.148, 9.988, 2.213], [9.223, 3.314, 8.597], [9.556, 1.633, 10.926], [2.131, 9.086, 4.381], [9.834, 7.902, 1.248], [0.67, 14.477, 11.147], [4.612, 12.021, 11.108], [6.797, 0.52, 3.34], [8.999, 8.299, 5.321], [12.344, 12.114, 6.944], [6.683, 2.329, 1.057], [6.516, 13.868, 5.83], [4.18, 10.997, 13.935], [3.28, 6.367, 11.712], [4.139, 3.468, 13.92]], "Te": [[1.632, 4.953, 3.91], [14.527, 13.623, 2.269], [12.064, 3.624, 0.508], [14.778, 8.512, 10.343], [5.349, 8.747, 14.135], [12.066, 4.977, 4.288], [13.749, 0.314, 0.209], [0.179, 8.274, 5.756], [14.58, 11.106, 1.142], [2.589, 10.825, 12.012]]}}, "run_times": ["melt and quench on a learned NEP in LAMMPS, and an anneal on PET-MAD-S 1.6, 6 runs (100 atoms): 914 to 1,064 s each on 4 vCPUs (AMD EPYC).", "r²SCAN+rVV10 relaxation in VASP, 6 runs (100 atoms): 555 to 4,322 s each on 16 vCPUs (AMD EPYC, Intel Xeon).", "r²SCAN response to a field in VASP, 4 runs (100 atoms): 977 to 2,390 s each on 16 vCPUs (AMD EPYC, Intel Xeon).", "r²SCAN+rVV10 force constants in VASP, 4 runs (100 atoms): 809 to 1,067 s each on 16 vCPUs (AMD EPYC, Intel Xeon).", "r²SCAN+rVV10 elastic constants in VASP, 6 runs (100 atoms): 781 to 2,957 s each on 16 vCPUs (AMD EPYC, Intel Xeon).", "HSE06 levels in VASP, 4 runs (100 atoms): 199 to 260 s each on 16 vCPUs (AMD EPYC).", "r²SCAN optical spectrum in VASP, 4 runs (100 atoms): 699 to 970 s each on 16 vCPUs (AMD EPYC)."]}